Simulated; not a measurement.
{"formula": "Ni5Si", "space_group": "Amm2", "property": "magnetic ground state among collinear orders", "method": {"name": "r²SCAN", "program": "dft", "known_error": "On metals of V to Ni other than oxides and halides in our tests, it told rightly whether a magnet has a net moment or is an antiferromagnet in 82 of 96, made strong magnets' net moments 14% too large on average, and gave moments to 13 of 22 that have no magnetic order. Its competing phases and elements may have used any of our builds. Put on one zero, their energies agreed within 0.13 meV per atom in nine of ten, but about one magnetic run in fifty ended in another state."}, "notes": ["The moments are spins alone, and a site's is that within a sphere whose radius is about 0.4 of its atom's shortest bond.", "A label such as Ni1 counts that element's sites, in the structure's order.", "Moments that are too large can reverse the polarisation's sign, as they do in iron.", "In our tests r²SCAN made most magnetic metals' net moments too large, a few by over half. A weak moment can be several times too large, and even a large one may not be real."], "caution": "Some of these results are doubtful; see the notes after them.", "values": {"magnetic_order": "ferromagnetic", "kind_of_order_is_decided_in_this_method": true, "net_moment_μB_per_formula_unit": 1.96, "magnetisation_T": 0.36, "site_moments_μB": {"Ni1": 0.75, "Ni2": 0.09, "Ni3": 0.53, "Ni4": 0.46, "Ni5": 0.3}, "spin_polarisation_at_fermi_level_percent": -62, "list_of_orders": [{"order": "parallel spins", "energy_meV_per_magnetic_atom": 0}, {"order": "spins opposed in none of the Ni1–Ni3 pairs at 2.41 Å, none of the Ni1–Ni1 pairs at 2.53 Å, none at 3.98 Å, all of the Ni4–Ni5 pairs at 4.07 Å and all of the Ni1–Ni3 pairs at 4.20 Å", "energy_meV_per_magnetic_atom": 3.9}, {"order": "spins opposed in none of the Ni1–Ni3 pairs at 2.41 Å, none of the Ni1–Ni1 pairs at 2.53 Å, all at 3.98 Å and none of the Ni1–Ni3 pairs at 4.20 Å (0.6 μB on only half of the Ni)", "energy_meV_per_magnetic_atom": 16.1}]}, "structure": {"cell": {"a": 3.98, "b": 2.533, "c": 12.497}, "sites": [["Ni", "2a", 0, 0, 0], ["Ni", "2a", 0, 0, 0.3309], ["Ni", "2a", 0, 0, 0.6642], ["Ni", "2b", 0.5, 0, 0.1198], ["Ni", "2b", 0.5, 0, 0.4452], ["Si", "2b", 0.5, 0, 0.7825]], "relaxed_in": "r²SCAN", "starting_structure": "a calculated one from the Alexandria database"}, "ground_state": {"method": "r²SCAN", "program": "dft", "energy_above_hull_meV_per_atom": 107}, "notes_on_the_results": {"notes": ["By their coarse meshes of k-points, the list's energies can be several meV off.", "The polarisation is averaged over about 0.1 eV, and is negative since it favours the minority spin.", "Another structure of this formula, one from Alexandria in space group Cmmm, lies 79 meV per atom below the crystal.", "This is the lowest state found from 33 collinear starts. The list's distances and energies, per magnetic atom, are from rougher runs with fewer k-points, on the structure relaxed from parallel spins. With the two compared states relaxed and with the full k-points, the best other state lies 4.1 meV per magnetic atom higher. The list leaves out further states, from +21 up. The atoms that count as magnetic here are 3/5 of the Ni."]}}